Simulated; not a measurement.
{"formula": "Hg2(AsO4)F", "space_group": "C2/c", "property": "point defect", "of": {"defect": "Co on Hg's site", "site_is_one_of": [["Hg", "8f", 0.0527, 0.2473, 0.4868], ["Hg", "8f", 0.1518, 0.3871, 0.8414]]}, "method": {"name": "DD-RSH-CAM supercell at one k-point, with the atoms held where r²SCAN left them after a search in PBEsol, and corrected for its size", "program": "VASP 6.6.1, with our DFT code for the band gap and the permittivities, and pydefect 0.10.1 for the correction", "known_error": "Only four levels of V to Ni in semiconductors were checked, which were 0.5 eV from measured ones on average and up to 1.2."}, "notes": ["Charges from +3 to −1 were calculated, in a supercell of 96 atoms whose images lie 11.8 Å apart. There, at one mean-value k-point, away from Γ, VASP relaxed 26 defect structures with PBEsol, and then, with r²SCAN, the best at each charge that the defect held. A relaxation stops, often at its first step in the second functional, once it is predicted to gain under 4 meV more in the first or 8 meV in the second, and that gain is counted. One that runs out of steps may have up to 50 meV left. The size correction (after Kumagai and Oba) uses a static permittivity of 10.7 to 15.9 by axis.", "Only the nearest neighbours are listed, so longer bonds may be left out.", "In our tests on nine oxides of Zn, Cd or main-group metals, DD-RSH-CAM's gap was always wider than the measured one, by 0.7 eV on average. So this gap may be too wide, and levels may lie nearer one edge or both than is given.", "The remaining notes are on the crystal's structure and ground state.", "The gap in r²SCAN is typically 20 to 30% too narrow, by our tests."], "caution": "Some of these results are doubtful; see the notes after them.", "values": {"host_band_gap_eV": 3.75, "stable_charges": [1, 0], "transition_levels": [{"charges": "+1/0", "above_valence_band_eV": 2.03, "below_conduction_band_eV": 1.72}]}, "structure": {"cell": {"a": 14.915, "b": 6.748, "c": 11.815, "beta": 124.04}, "sites": [["Hg", "8f", 0.0527, 0.2473, 0.4868], ["Hg", "8f", 0.1518, 0.3871, 0.8414], ["As", "8f", 0.1777, 0.1076, 0.3053], ["O", "8f", 0.0852, 0.0593, 0.1381], ["O", "8f", 0.1358, 0.2995, 0.3575], ["O", "8f", 0.1878, 0.0847, 0.904], ["O", "8f", 0.2034, 0.3414, 0.6752], ["F", "8f", 0.0124, 0.4147, 0.8913]], "relaxed_in": "r²SCAN", "starting_structure": "a guess, made by putting other elements into another crystal's structure, and relaxing or resizing it with learned potentials"}, "ground_state": {"method": "r²SCAN", "program": "our DFT code", "energy_above_hull_meV_per_atom": 0, "magnetic_order": "none"}, "notes_on_the_results": {"notes": ["VASP then ran DD-RSH-CAM on three of the defect's structures and on the perfect cell, with the atoms held. Those are the states that were stable in r²SCAN or might become so, with any other spin that lay lowest in PBEsol but that neither of the two could hold, and the hybrid hasn't tested any other charge. The valence-band top is the perfect cell's highest level, moved by r²SCAN's step from its k-point to the true top, and the gap of 3.7 eV is DD-RSH-CAM's by our DFT code. These values leave out spin–orbit coupling, which narrows the ground state's gap by 0.05 eV. DD-RSH-CAM's share of exact exchange falls from 100% at short range to 26% at long range, which is the inverse of the crystal's electronic permittivity, and is half way between at 0.4 Å.", "As the Fermi level rises through the gap, the defect's charge goes from +1 to 0. (+1/0) lies 2.03 eV above the valence-band top and 1.72 eV below the conduction-band bottom. No negative state was found to be stable in the gap.", "Counting from the valence-band top, the study from r²SCAN's energies, in HSE06's gap of 2.2 eV, has (+1/0) at 1.39 eV. That puts (+1/0) 0.82 eV below HSE06's conduction-band bottom.", "At a charge of +1, with four unpaired electrons and 88% of the atoms' spin on one Co, it has 4 O at 1.85 to 2.55 Å and 2 F at 1.93 Å, where Hg had 4 O at 2.13 to 2.60 Å and 2 F at 2.46 Å, and lies 0.3 Å off the site. At a charge of 0, with three unpaired electrons and 96% of the atoms' spin on one Co, it has 4 O at 1.94 to 2.43 Å and 2 F at 2.00 to 2.03 Å, where Hg had 4 O at 2.13 to 2.60 Å and 2 F at 2.46 Å.", "At a charge of 0, DD-RSH-CAM leaves a force of 1.2 eV/Å, net of any in the perfect cell, on an atom, so that state might gain up to some tenths of an eV by relaxing.", "It didn't settle on every site, so a lower one may have been missed. Where Co has a partly filled d or f shell, its levels are less sure, since its structures and spins come from semilocal functionals, and a hybrid too can misplace such a shell."]}, "run_times": {"this_property": ["Our DFT code, r²SCAN DFPT permittivity and Born charges with their ground state (32 atoms, 60 k-points, further k-points of its own for the field's response): 4.3 min on 16 vCPUs (Intel Xeon).", "Our DFT code, RPA@r²SCAN dielectric matrix at one q-point with its ground state (32 atoms, 3 k-points, 2,056 empty bands, 150 eV screening cutoff): 2.5 min on 16 vCPUs (Intel Xeon).", "Our DFT code, DD-RSH-CAM single point (32 atoms, 45 k-points): 4.5 min on 32 vCPUs (Intel Xeon).", "Our DFT code, DD-RSH-CAM's screened stand-in single point with band energies (32 atoms, 45 k-points, bands at 1 k-point): 7.1 min on 32 vCPUs (Intel Xeon).", "Our DFT code, r²SCAN single point (32 atoms, 24 k-points): 27 s on 4 vCPUs (Intel Xeon).", "Our DFT code, r²SCAN single point (32 atoms, 72 k-points): 18 s on 16 vCPUs (Intel Xeon).", "Our DFT code, HSE06 single point with band energies (32 atoms, 45 k-points, bands at 1 k-point): 8.7 min on 32 vCPUs (Intel Xeon).", "Our DFT code, r²SCAN single point with band energies (32 atoms, 45 k-points, bands at 4 k-points): 13 s on 16 vCPUs (AMD EPYC).", "Our DFT code, r²SCAN DFPT Γ-point phonons, permittivity and Born charges with their ground state (32 atoms, 60 k-points, further k-points of its own for the field's response): 14 min on 16 vCPUs (Intel Xeon).", "pydefect, finite-size charge corrections, 28 runs: 2 to 4 s each on 4 vCPUs, summing to 70 s.", "Its runs, timed or not, include those on the perfect crystal, and the semilocal search for the defect's structures."]}}